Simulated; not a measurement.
{"formula": "Yb3CoSn6", "space_group": "Cmcm", "property": "plasma frequency and Fermi velocity", "method": {"name": "r²SCAN", "program": "The DFT code and BoltzTraP2 26.3.1", "known_error": "In our tests on 28 metals, its plasma frequencies missed the measured ones by 13% in the median and were mostly too high, most of all in the magnets Fe and FeSn, at 1.7 and 2.6 times the measured."}, "notes": ["BoltzTraP2 interpolated the bands from 555 irreducible k-points. The sums over the Fermi surface are at 300 K, without spin–orbit coupling. The plasma frequency is Drude's, unscreened. All electrons are taken to have one mean free path λ, which isn't calculated. Correlations that make electrons heavier are left out.", "The remaining notes are on the crystal's structure and ground state.", "r²SCAN binds trivalent Yb too weakly, by about 0.6 eV for each Yb atom beyond its usual error, and divalent YbCl₂ by 0.4, in our tests against measurement. It also puts Yb's filled 4f levels too high, which narrows the gap of a compound of divalent Yb or closes it."], "caution": "The crystal's structure or ground state is in some doubt; see the notes after the results.", "values": {"plasma_frequency_eV": 2.08, "rms_fermi_velocity_1e5_m_per_s": 2.85, "resistivity_times_mean_free_path_1e-16_ohm_m2": 34.6, "lowest_plasma_frequency_eV": 1.97, "highest_plasma_frequency_eV": 2.23, "resistivity_times_mean_free_path_along_best_axis_1e-16_ohm_m2": 30.9, "resistivity_times_mean_free_path_along_worst_axis_1e-16_ohm_m2": 37.5}, "structure": {"cell": {"a": 4.621, "b": 16.002, "c": 13.116}, "sites": [["Yb", "4c", 0, 0.0963, 0.25], ["Yb", "8f", 0, 0.0994, 0.595], ["Co", "4c", 0, 0.2941, 0.25], ["Sn", "4c", 0, 0.4512, 0.25], ["Sn", "4c", 0, 0.7309, 0.25], ["Sn", "8f", 0, 0.2444, 0.071], ["Sn", "8f", 0, 0.4301, 0.5773]], "relaxed_in": "r²SCAN", "starting_structure": "a calculated one from the Materials Project"}, "ground_state": {"method": "r²SCAN", "program": "dft", "energy_above_hull_meV_per_atom": 0, "magnetic_order": "none"}, "notes_on_the_results": {"notes": ["The plasma frequency is 2.23 eV along c, 2.02 along a and 1.97 along b, with a root mean square of 2.08. On their own k-mesh, these sums have 0.49 states per eV and atom at the Fermi level.", "The resistivity times λ is 30.9 × 10⁻¹⁶ Ω m² along c, 36.2 along a and 37.5 along b, with a harmonic mean of 34.6.", "The remaining notes are on the crystal's structure and ground state.", "Spin–orbit coupling takes the ground state's density of states at the Fermi level from 0.55 to 1.68 per eV per atom. So large a change may come from a sharp peak, and is then unreliable."]}, "run_times": {"this_property": ["r²SCAN single point with band energies, 7 runs (20 atoms, 96 k-points): from 29 s (bands at 40 k-points) to 2.1 min (bands at 320 k-points) on 16 vCPUs (AMD EPYC), summing to 9.8 min.", "BoltzTraP2, band interpolation and Boltzmann transport, 4 runs (20 atoms, 48 bands): from 8 s (40 irreducible k-points) to 13 s (555 irreducible k-points) on 4 vCPUs (AMD EPYC), summing to 39 s.", "Together these used 2.7 vCPU-hours."]}}